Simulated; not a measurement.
{"subject": "Diffusion of Ag along the coincidence interface of Ru(0001) with Si-terminated 3C-SiC(111)", "series": ["Solutes and the host's own atoms diffusing along the coincidence interface of Ru(0001) with Si-terminated 3C-SiC(111), in which the moving element changes", "Diffusion of Ag along interfaces of Ru (hcp), in which the liner or cap changes"], "method": "Plane-wave PAW r²SCAN, at a cutoff of 450 eV, with no spin–orbit coupling, zero-point energy, tunnelling or entropy. The periodic cell has 156 sites and one defect, 9.4 Å from its images. Its size is fixed, as are the atoms at its second interface, 14.8 Å away through the Ru and 10.3 Å on the other side. The perfect crystal's cell has 96 sites, and meshes that are about as dense. A learned potential proposed the defect's forms and the hops between them, some of several atoms at once, from 4.5 Å into the Ru, where heights are negative, to 1.0 Å beyond the interface. The guest wasn't tried on the sites of the SiC or inside that, where it may lie lower. An optimiser of ours then relaxed on r²SCAN's forces the forms that might be lowest, and the forms and saddles of the lowest routes, aiming at 0.03 eV/Å, on 6 k-points and with a Gaussian smearing of 0.25 eV. Those runs had no spin. Hops in which atoms pass from site to site in a ring round the cell were left out. Each relaxed hop was traced from end to end, in steps that move no atom by more than about 1 Å, so a short one may have no points but its ends and its top. No frequencies were calculated. Each energy is a single point on 31 k-points, with a search for lower electronic states, extrapolated from a smearing of 0.15 eV. There the program solves a few k-points and interpolates to the rest, and the search's trials take a coarser mesh. The other methods are such single points on r²SCAN's deciding structures, on 31 k-points, scaled to their own volume of Ru: PBEsol (390 eV, lengths × 0.9954) and RPBE (390 eV, lengths × 1.0116). Lengths, charges and moments are r²SCAN's. A route is a chain of hops that carries Ag on without end, at least partly along the named direction, and its migration barrier is its highest point over that defect's lowest form. A guest and its vacancy or extra atom travel together, within about half the cell's width, so routes on which they part are left out. Each activation energy counts from the lowest state in its own cell, so where the interface binds the mover it can have a higher one than the crystal and still carry more. An activation energy adds the cost of forming that defect from the lowest state of Ag in the same cell, with the host's atoms taken from or given to the perfect crystal.", "known_errors": "In random cases without a gap, a second search, twice as hard and on another potential, changed the easiest direction's value by 0.03 eV on average (2% of the mean value), and by over 0.1 eV in 4 of 32, and the other direction's by 0.02 eV on average (1% of the mean value), and by over 0.1 eV in 3 of 32. In tests, mostly of metals' grain boundaries, a new search in a cell of about twice the area changed the easiest direction's value by 0.15 eV on average (8% of the mean value), and by over 0.1 eV in 7 of 12, and the other direction's by 0.13 eV on average (6% of the mean value), and by over 0.1 eV in 3 of 11. One ordered boundary or interface at 0 K isn't a real one, which is more disordered and has many routes.", "lab_check": "This sort missed its lab check, of activation energies along wires' interfaces. Differences between liners or caps were off by 0.39 eV, or 128% of their measured size. Real liners and caps are often amorphous, and ours are crystals.", "clean_interface": {"method": "r²SCAN", "surface_cells_of_wire_and_partner": [4, 3], "angle_between_their_shortest_lattice_vectors_deg": 30.0, "wire_strain_percent": 0, "partner_principal_strains_percent": [1.4, 1.4], "wire_thickness_A": 14.8, "partner_thickness_A": 10.3, "wire_atoms_in_a_full_layer": 12, "wire_atoms_added_at_the_interface": 0, "wires_outer_layers": [{"atoms": 12, "spacing_from_the_partners_first_layer_A": 2.27}], "pairs_across_the_interface": {"Ru-C": {"shortest_A": 2.71}, "Ru-Si": {"shortest_A": 2.44, "within_3.08_A": {"pairs_per_nm2": 23.7, "mean_A": 2.65}}}, "work_of_separation_J_m2": 4.11, "work_of_parting_one_layer_within_the_wire_J_m2": 5.15, "found_by": "learned potentials' searches over translations and the number of the wire's atoms, with the lowest forms relaxed in r²SCAN. The orientation and termination were chosen, and the interface was kept sharp."}, "in_the_perfect_crystal": [{"defect": "Ag on a site", "searched": {"PET-MAD": {"starts": 5, "forms": 1}, "r²SCAN": {"forms": 1}}, "forms": [{"form": "A", "Ag": {"neighbours_A": {"Ru": [2.69, 2.7, 2.7, 2.7, 2.7, 2.7, 2.74, 2.74, 2.74, 2.74, 2.74, 2.74]}, "next_atom_beyond_those_A": 3.77, "Voronoi_volume_A3": 14.2, "from_the_nearest_Ru_site_A": 0.0, "Bader_charge_e": -0.12}, "over_the_lowest_form_eV": {"r²SCAN": 0.0}}], "lowest_form_over_the_lowest_state_of_Ag_here_eV": {"r²SCAN": 0.0, "PBEsol": 0.0, "RPBE": 0.0}}, {"defect": "Ag in place of Ru, with one Ru vacancy", "searched": {"PET-MAD": {"starts": 40, "forms": 11, "paths": 35}, "r²SCAN": {"forms": 4, "paths": 3, "further_tops_looked_at": 1}}, "forms": [{"form": "A", "Ag": {"neighbours_A": {"Ru": [2.65, 2.66, 2.69, 2.69, 2.72, 2.74, 2.74, 2.76, 2.77, 2.78, 2.78]}, "next_atom_beyond_those_A": 3.7, "Voronoi_volume_A3": 15.6, "from_the_nearest_Ru_site_A": 0.11, "Bader_charge_e": -0.11}, "emptiest_Ru_site_before_it_was_emptied": {"neighbours_A": {"Ru": [2.64, 2.64, 2.64, 2.64, 2.64, 2.64, 2.7, 2.7, 2.7, 2.7, 2.7, 2.7]}, "next_atom_beyond_those_A": 3.78, "Voronoi_volume_A3": 13.5}, "nearest_atom_to_that_site_now_A": 2.54, "Ag_to_that_A": 2.54, "over_the_lowest_form_eV": {"r²SCAN": 0.0}}, {"form": "B", "Ag": {"neighbours_A": {"Ru": [2.67, 2.67, 2.69, 2.69, 2.7, 2.71, 2.73, 2.73, 2.77, 2.78, 2.86]}, "next_atom_beyond_those_A": 3.69, "Voronoi_volume_A3": 15.5, "from_the_nearest_Ru_site_A": 0.09, "Bader_charge_e": -0.12}, "emptiest_Ru_site_before_it_was_emptied": {"neighbours_A": {"Ru": [2.64, 2.64, 2.64, 2.64, 2.64, 2.64, 2.7, 2.7, 2.7, 2.7, 2.7, 2.7]}, "next_atom_beyond_those_A": 3.78, "Voronoi_volume_A3": 13.5}, "nearest_atom_to_that_site_now_A": 2.61, "Ag_to_that_A": 2.61, "over_the_lowest_form_eV": {"r²SCAN": 0.02}}, {"form": "C", "Ag": {"neighbours_A": {"Ru": [2.69, 2.69, 2.7, 2.7, 2.7, 2.7, 2.74, 2.74, 2.74, 2.74, 2.75, 2.75]}, "next_atom_beyond_those_A": 3.77, "Voronoi_volume_A3": 14.2, "from_the_nearest_Ru_site_A": 0.0, "Bader_charge_e": -0.11}, "emptiest_Ru_site_before_it_was_emptied": {"neighbours_A": {"Ru": [2.64, 2.64, 2.64, 2.64, 2.64, 2.64, 2.7, 2.7, 2.7, 2.7, 2.7, 2.7]}, "next_atom_beyond_those_A": 3.78, "Voronoi_volume_A3": 13.5}, "nearest_atom_to_that_site_now_A": 2.61, "Ag_to_that_A": 4.68, "over_the_lowest_form_eV": {"r²SCAN": 0.35}}], "lowest_form_over_the_lowest_state_of_Ag_here_eV": {"r²SCAN": 2.43, "PBEsol": 2.66, "RPBE": 2.27}, "main_hops": [{"hop": 1, "between_forms": ["B", "B"], "atoms_that_move_A": [["Ag", 2.52]], "Ag_at_the_top": {"neighbours_A": {"Ru": [2.46, 2.51, 2.51, 2.6, 2.87, 2.87, 2.88, 2.88]}, "next_atom_beyond_those_A": 3.48, "Voronoi_volume_A3": 17.5, "Bader_charge_e": -0.04}, "top_over_its_two_ends_eV": {"r²SCAN": [1.4, 1.4]}, "top_over_the_lowest_form_eV": {"r²SCAN": 1.42}}, {"hop": 2, "between_forms": ["B", "B"], "atoms_that_move_A": [["Ru", 2.76]], "Ru_at_the_top": {"neighbours_A": {"Ru": [2.35, 2.47, 2.47, 2.79, 2.8, 2.8, 2.8], "Ag": [2.6]}, "next_atom_beyond_those_A": 3.45, "Voronoi_volume_A3": 16.8, "Bader_charge_e": 0.1}, "top_over_its_two_ends_eV": {"r²SCAN": [2.23, 2.23]}, "top_over_the_lowest_form_eV": {"r²SCAN": 2.25}}, {"hop": 3, "between_forms": ["B", "C"], "atoms_that_move_A": [["Ru", 2.63]], "Ru_at_the_top": {"neighbours_A": {"Ru": [2.4, 2.44, 2.44, 2.54, 2.8, 2.8, 2.83, 2.83]}, "next_atom_beyond_those_A": 3.46, "Voronoi_volume_A3": 16.8, "Bader_charge_e": 0.08}, "top_over_its_two_ends_eV": {"r²SCAN": [2.34, 2.01]}, "top_over_the_lowest_form_eV": {"r²SCAN": 2.36}}], "lowest_route_in_any_direction": {"hops_in_a_repeat": 5, "repeat_A": 2.7, "highest_hop": 3, "migration_barrier_eV": {"r²SCAN": 2.36, "PBEsol": 2.45, "RPBE": 2.17}}}, {"defect": "Ag as an interstitial, or on a site beside an interstitial Ru atom", "not_calculated": "The learned potential put this defect's forms, and any routes that it found, over 1 eV above another's."}], "at_the_interface": [{"defect": "Ag on a site", "searched": {"PET-OMAD": {"starts": 20, "forms": 4}, "r²SCAN": {"forms": 2}}, "forms": [{"form": "A", "Ag": {"height_A": -1.01, "neighbours_A": {"Si": [2.43, 3.2, 3.2], "Ru": [2.74, 2.75, 2.75, 2.75, 2.75, 2.77, 2.77, 2.77, 2.77], "C": [3.23, 3.24]}, "next_atom_beyond_those_A": 3.79, "Voronoi_volume_A3": 15.1, "from_the_nearest_Ru_site_A": 0.17, "Bader_charge_e": -0.26}, "over_the_lowest_form_eV": {"r²SCAN": 0.0}}], "lowest_form_over_the_lowest_state_of_Ag_here_eV": {"r²SCAN": 0.0, "PBEsol": 0.0, "RPBE": 0.0}}, {"defect": "Ag in place of Ru, with one Ru vacancy", "searched": {"PET-OMAD": {"starts": 88, "forms": 58, "paths": 164}, "r²SCAN": {"forms": 9, "paths": 11, "further_tops_looked_at": 1}}, "forms": [{"form": "A", "Ag": {"height_A": -1.04, "neighbours_A": {"Si": [2.4, 3.25, 3.26], "Ru": [2.7, 2.71, 2.74, 2.74, 2.77, 2.78, 2.8, 2.84], "C": [3.19, 3.27]}, "next_atom_beyond_those_A": 3.74, "Voronoi_volume_A3": 16.6, "from_the_nearest_Ru_site_A": 0.14, "Bader_charge_e": -0.26}, "emptiest_Ru_site_before_it_was_emptied": {"height_A": -1.17, "neighbours_A": {"Si": [2.44], "Ru": [2.56, 2.59, 2.61, 2.67, 2.69, 2.69, 2.72, 2.72, 2.75]}, "next_atom_beyond_those_A": 3.34, "Voronoi_volume_A3": 14.2}, "nearest_atom_to_that_site_now_A": 2.42, "Ag_to_that_A": 2.68, "over_the_lowest_form_eV": {"r²SCAN": 0.0}}, {"form": "B", "Ag": {"height_A": -1.03, "neighbours_A": {"Si": [2.4, 3.24, 3.26], "Ru": [2.71, 2.72, 2.73, 2.74, 2.74, 2.8, 2.81, 2.85], "C": [3.21, 3.25]}, "next_atom_beyond_those_A": 3.7, "Voronoi_volume_A3": 16.5, "from_the_nearest_Ru_site_A": 0.14, "Bader_charge_e": -0.27}, "emptiest_Ru_site_before_it_was_emptied": {"height_A": -1.17, "neighbours_A": {"Si": [2.44], "Ru": [2.56, 2.59, 2.61, 2.67, 2.69, 2.69, 2.72, 2.72, 2.75]}, "next_atom_beyond_those_A": 3.34, "Voronoi_volume_A3": 14.2}, "nearest_atom_to_that_site_now_A": 2.42, "Ag_to_that_A": 2.68, "over_the_lowest_form_eV": {"r²SCAN": 0.03}}, {"form": "C", "Ag": {"height_A": -1.02, "neighbours_A": {"Si": [2.43, 3.08, 3.27], "Ru": [2.7, 2.73, 2.73, 2.76, 2.76, 2.78, 2.8, 2.89], "C": [3.11, 3.31]}, "next_atom_beyond_those_A": 3.71, "Voronoi_volume_A3": 16.3, "from_the_nearest_Ru_site_A": 0.22, "Bader_charge_e": -0.23}, "emptiest_Ru_site_before_it_was_emptied": {"height_A": -1.17, "neighbours_A": {"Si": [2.44], "Ru": [2.56, 2.59, 2.61, 2.67, 2.69, 2.69, 2.72, 2.72, 2.75]}, "next_atom_beyond_those_A": 3.34, "Voronoi_volume_A3": 14.2}, "nearest_atom_to_that_site_now_A": 2.43, "Ag_to_that_A": 2.56, "over_the_lowest_form_eV": {"r²SCAN": 0.07}}, {"form": "D", "Ag": {"height_A": -1.02, "neighbours_A": {"Si": [2.42, 3.09, 3.28], "Ru": [2.71, 2.72, 2.72, 2.74, 2.77, 2.79, 2.79, 2.9], "C": [3.12, 3.31]}, "next_atom_beyond_those_A": 3.68, "Voronoi_volume_A3": 16.3, "from_the_nearest_Ru_site_A": 0.21, "Bader_charge_e": -0.24}, "emptiest_Ru_site_before_it_was_emptied": {"height_A": -1.17, "neighbours_A": {"Si": [2.44], "Ru": [2.56, 2.59, 2.61, 2.67, 2.69, 2.69, 2.72, 2.72, 2.75]}, "next_atom_beyond_those_A": 3.34, "Voronoi_volume_A3": 14.2}, "nearest_atom_to_that_site_now_A": 2.44, "Ag_to_that_A": 2.55, "over_the_lowest_form_eV": {"r²SCAN": 0.09}}], "lowest_form_over_the_lowest_state_of_Ag_here_eV": {"r²SCAN": 1.68, "PBEsol": 1.82, "RPBE": 1.59}, "main_hops": [{"hop": 1, "between_forms": ["B", "D"], "atoms_that_move_A": [["Ag", 2.53]], "Ag_at_the_top": {"height_A": -0.94, "neighbours_A": {"Si": [2.43, 2.9], "Ru": [2.55, 2.58, 2.58, 2.95, 2.99], "C": [2.84]}, "next_atom_beyond_those_A": 3.25, "Voronoi_volume_A3": 18.3, "Bader_charge_e": -0.15}, "top_over_its_two_ends_eV": {"r²SCAN": [1.07, 1.01]}, "top_over_the_lowest_form_eV": {"r²SCAN": 1.1}}, {"hop": 2, "between_forms": ["one that isn't listed", "C"], "atoms_that_move_A": [["Ru", 2.61]], "Ru_at_the_top": {"height_A": -0.66, "neighbours_A": {"Si": [2.31, 2.64, 2.79], "C": [2.42], "Ru": [2.46, 2.58, 2.64]}, "next_atom_beyond_those_A": 3.13, "Voronoi_volume_A3": 16.8, "Bader_charge_e": -0.25}, "top_over_the_lowest_form_eV": {"r²SCAN": 1.73}}, {"hop": 3, "between_forms": ["one that isn't listed", "D"], "atoms_that_move_A": [["Ru", 2.73]], "Ru_at_the_top": {"height_A": -0.73, "neighbours_A": {"Si": [2.34, 2.61], "Ru": [2.46, 2.56, 2.6], "C": [2.52]}, "next_atom_beyond_those_A": 2.93, "Voronoi_volume_A3": 17.0, "Bader_charge_e": -0.26}, "top_over_the_lowest_form_eV": {"r²SCAN": 1.78}}, {"hop": 4, "between_forms": ["A", "one that isn't listed"], "atoms_that_move_A": [["Ru", 2.62]], "Ru_at_the_top": {"height_A": -0.74, "neighbours_A": {"Si": [2.31, 2.76, 2.9], "Ru": [2.44, 2.56, 2.61], "C": [2.5]}, "next_atom_beyond_those_A": 3.04, "Voronoi_volume_A3": 17.0, "Bader_charge_e": -0.24}, "top_over_the_lowest_form_eV": {"r²SCAN": 1.78}}, {"hop": 5, "between_forms": ["A", "C"], "atoms_that_move_A": [["Ru", 2.82]], "Ru_at_the_top": {"height_A": -0.72, "neighbours_A": {"Si": [2.29, 2.69], "C": [2.49], "Ru": [2.51, 2.6], "Ag": [2.53]}, "next_atom_beyond_those_A": 2.97, "Voronoi_volume_A3": 17.1, "Bader_charge_e": -0.34}, "top_over_its_two_ends_eV": {"r²SCAN": [1.84, 1.77]}, "top_over_the_lowest_form_eV": {"r²SCAN": 1.84}}], "lowest_route_along_[2-1-10]": {"hops_in_a_repeat": 16, "repeat_A": {"[2-1-10]": 2.7, "[01-10]": 4.68}, "highest_hop": 5, "migration_barrier_eV": {"r²SCAN": 1.84, "PBEsol": 1.82, "RPBE": 1.73}}, "lowest_route_along_[01-10]": {"hops_in_a_repeat": 16, "repeat_A": {"[2-1-10]": 2.7, "[01-10]": 4.68}, "highest_hop": 5, "migration_barrier_eV": {"r²SCAN": 1.84, "PBEsol": 1.82, "RPBE": 1.73}}}, {"defect": "Ag as an interstitial, or on a site beside an interstitial Ru atom", "not_calculated": "The learned potential put this defect's forms, and any routes that it found, over 1 eV above another's."}], "result": {"in the perfect crystal": {"carried_in_r²SCAN_by": "Ag in place of Ru, with one Ru vacancy", "activation_energy_eV": {"r²SCAN": 4.79, "PBEsol": 5.11, "RPBE": 4.45}}, "along [2-1-10]": {"carried_in_r²SCAN_by": "Ag in place of Ru, with one Ru vacancy", "activation_energy_eV": {"r²SCAN": 3.52, "PBEsol": 3.65, "RPBE": 3.32}}, "along [01-10]": {"carried_in_r²SCAN_by": "Ag in place of Ru, with one Ru vacancy", "activation_energy_eV": {"r²SCAN": 3.52, "PBEsol": 3.65, "RPBE": 3.32}}, "segregation_energy_eV_negative_if_bound": {"r²SCAN": -1.06, "PBEsol": -1.08, "RPBE": -1.0}, "easiest_top_over_the_lowest_state_in_the_perfect_crystal_eV": {"r²SCAN": 2.46, "PBEsol": 2.57, "RPBE": 2.32}, "easiest_direction_less_the_perfect_crystal_eV": {"r²SCAN": -1.27, "PBEsol": -1.46, "RPBE": -1.13}, "agreement": "The methods agree on the sign. In r²SCAN, PBEsol and RPBE the activation energy is lower along the interface. They span 0.33 eV, or 23% of the largest.", "with_the_segregation_energy_counted": {"about": "That difference plus the segregation energy is the change in the activation energy of the flux of Ag, while it's dilute and in equilibrium with the perfect crystal. A strongly bound one soon fills its sites, and then gains less.", "easiest_direction_less_the_perfect_crystal_eV": {"r²SCAN": -2.33, "PBEsol": -2.54, "RPBE": -2.13}, "agreement": "The methods agree on the sign. In r²SCAN, PBEsol and RPBE that flux has a lower activation energy along the interface. They span 0.41 eV, or 16% of the largest."}, "log10_rates": {"about": "The common logarithm of (kT/h) exp(−E/kT), per second, with that activation energy as E. The prefactor is assumed, and entropies and correlation are left out, so it may be off by a few powers of ten.", "at_100_C": {"easiest direction": {"r²SCAN": -34.7, "PBEsol": -36.4, "RPBE": -31.9, "spread": 4.5}, "perfect crystal": {"r²SCAN": -51.8, "PBEsol": -56.1, "RPBE": -47.2, "spread": 8.9}}, "at_400_C": {"easiest direction": {"r²SCAN": -13.2, "PBEsol": -14.2, "RPBE": -11.7, "spread": 2.5}, "perfect crystal": {"r²SCAN": -22.7, "PBEsol": -25.1, "RPBE": -20.2, "spread": 4.9}}}}, "structures": {"of": "Ag in place of Ru, with one Ru vacancy, at the interface, relaxed in r²SCAN", "cell_A": [[8.1126, 4.6838, 0.0], [-8.1126, 4.6838, 0.0], [0.0, 0.0, 25.0647]], "interface_at_z_A": 12.53, "symbols": "Si Si Si C C C Si Si Si C C C Si Si Si C C C Ru Ru Ru Ru Ru Ru Ru Ru Ru Ru Ru Ru Si Si Si C C C Si Si Si C C C Si Si Si C C C Si Si Si C C C Si Si Si C C C Si Si Si C C C Si Si Si C C C Si Si Si C C C Si Si Si C C C Ru Ru Ru Ru Ru Ru Ru Ru Ru Ru Ru Ru Ru Ru Ru Ru Ru Ru Ru Ru Ru Ru Ru Ru Ru Ru Ru Ru Ru Ru Ru Ru Ru Ru Ru Ru Ru Ru Ru Ru Ru Ru Ru Ru Ru Ru Ru Ru Ru Ru Ru Ru Ru Ru Ru Ru Ru Ru Ru Ru Ru Ru Ru Ru Ru Ru Ru Ru Ru Ru Ag", "lowest_form_A": [[2.74, 1.61, 21.24], [0.05, 0.05, 21.24], [0.04, 3.16, 21.24], [-1.76, 3.17, 21.89], [0.94, 1.61, 21.71], [3.65, 0.05, 21.92], [0.03, 6.3, 21.24], [-2.66, 4.74, 21.24], [-2.66, 7.84, 21.24], [-4.46, 7.85, 21.89], [-1.76, 6.29, 21.71], [0.94, 4.73, 21.92], [5.44, 6.3, 21.24], [2.75, 4.74, 21.24], [2.75, 7.84, 21.24], [0.94, 7.85, 21.89], [3.65, 6.29, 21.71], [6.35, 4.73, 21.92], [-0.41, 3.94, 23.75], [0.94, 1.61, 23.8], [3.64, 1.61, 23.75], [2.3, 3.95, 23.75], [-3.11, 8.63, 23.75], [-1.76, 6.29, 23.8], [0.94, 6.29, 23.75], [-0.4, 8.64, 23.75], [2.3, 8.63, 23.75], [3.65, 6.29, 23.8], [6.34, 6.29, 23.75], [5.0, 8.64, 23.75], [2.81, 1.6, 13.66], [-2.72, 4.69, 13.64], [0.04, 3.15, 13.74], [-1.79, 3.13, 14.28], [0.95, 1.57, 14.22], [3.64, 0.04, 14.37], [3.64, 0.04, 16.23], [-1.78, 3.15, 16.19], [0.94, 1.59, 16.18], [-0.86, 1.6, 16.8], [1.83, 0.04, 16.83], [1.83, 3.15, 16.82], [1.83, 3.15, 18.72], [-0.86, 1.6, 18.71], [1.83, 0.05, 18.72], [0.02, 0.03, 19.33], [0.03, 3.18, 19.33], [2.76, 1.6, 19.33], [0.1, 6.28, 13.65], [-5.43, 9.35, 13.65], [-2.71, 7.89, 13.64], [-4.47, 7.85, 14.36], [-1.77, 6.28, 14.19], [0.91, 4.7, 14.37], [0.93, 4.72, 16.23], [-4.47, 7.84, 16.22], [-1.78, 6.28, 16.15], [-3.56, 6.28, 16.82], [-0.89, 4.72, 16.8], [-0.89, 7.84, 16.81], [-0.88, 7.84, 18.71], [-3.56, 6.29, 18.72], [-0.88, 4.73, 18.71], [-2.68, 4.71, 19.33], [-2.68, 7.87, 19.33], [0.05, 6.28, 19.32], [5.4, 6.27, 13.61], [0.0, 9.35, 13.65], [2.69, 7.91, 13.66], [0.92, 7.85, 14.37], [3.58, 6.28, 14.22], [6.32, 4.75, 14.31], [6.33, 4.73, 16.19], [0.93, 7.84, 16.23], [3.62, 6.28, 16.17], [1.84, 6.28, 16.82], [4.53, 4.74, 16.81], [4.53, 7.83, 16.81], [4.54, 7.84, 18.71], [1.84, 6.28, 18.72], [4.54, 4.74, 18.71], [2.73, 4.71, 19.33], [2.73, 7.86, 19.33], [5.46, 6.28, 19.33], [0.95, 0.04, 0.77], [-0.42, 2.4, 0.76], [2.31, 2.4, 0.77], [3.65, 0.05, 0.78], [-0.4, 3.96, 2.91], [0.95, 1.61, 2.91], [3.65, 1.61, 2.9], [2.3, 3.96, 2.9], [-0.4, 2.4, 5.04], [0.95, 0.05, 5.06], [3.66, 0.06, 5.06], [2.31, 2.4, 5.05], [0.96, 1.62, 7.19], [-0.39, 3.96, 7.2], [2.32, 3.96, 7.19], [3.66, 1.64, 7.2], [-0.4, 2.36, 9.26], [0.95, 0.1, 9.33], [3.66, 0.07, 9.28], [2.28, 2.39, 9.33], [1.04, 1.57, 11.6], [2.36, 4.01, 11.35], [3.65, 1.62, 11.35], [-1.76, 4.72, 0.77], [-3.12, 7.08, 0.77], [-0.4, 7.08, 0.77], [0.94, 4.73, 0.77], [-3.1, 8.64, 2.9], [-1.75, 6.29, 2.91], [0.95, 6.3, 2.9], [-0.4, 8.64, 2.9], [-3.1, 7.08, 5.04], [-1.75, 4.74, 5.06], [0.96, 4.74, 5.07], [-0.39, 7.08, 5.05], [-1.74, 6.3, 7.2], [-3.1, 8.65, 7.19], [-0.39, 8.63, 7.2], [0.97, 6.31, 7.18], [-3.07, 7.09, 9.31], [-1.75, 4.74, 9.29], [0.98, 4.76, 9.27], [-0.4, 7.05, 9.33], [-1.76, 6.34, 11.55], [-3.06, 8.62, 11.35], [-0.38, 8.68, 11.34], [0.97, 6.36, 11.37], [3.65, 4.72, 0.77], [2.29, 7.08, 0.77], [5.01, 7.08, 0.77], [6.36, 4.74, 0.77], [2.3, 8.64, 2.9], [3.66, 6.3, 2.92], [6.36, 6.3, 2.91], [5.01, 8.64, 2.89], [2.31, 7.08, 5.04], [3.66, 4.74, 5.06], [6.36, 4.74, 5.06], [5.01, 7.08, 5.05], [3.68, 6.31, 7.2], [2.3, 8.65, 7.2], [5.02, 8.64, 7.19], [6.37, 6.31, 7.19], [2.35, 7.09, 9.29], [3.68, 4.78, 9.33], [6.37, 4.78, 9.3], [5.05, 7.05, 9.34], [3.77, 6.29, 11.67], [2.35, 8.6, 11.35], [4.96, 8.69, 11.35], [-0.42, 3.89, 11.5]], "top_of_the_easiest_route_A": [[2.74, 1.61, 21.24], [0.05, 0.05, 21.24], [0.04, 3.16, 21.24], [-1.76, 3.17, 21.89], [0.94, 1.61, 21.71], [3.65, 0.05, 21.92], [0.03, 6.3, 21.24], [-2.66, 4.74, 21.24], [-2.66, 7.84, 21.24], [-4.46, 7.85, 21.89], [-1.76, 6.29, 21.71], [0.94, 4.73, 21.92], [5.44, 6.3, 21.24], [2.75, 4.74, 21.24], [2.75, 7.84, 21.24], [0.94, 7.85, 21.89], [3.65, 6.29, 21.71], [6.35, 4.73, 21.92], [-0.41, 3.94, 23.75], [0.94, 1.61, 23.8], [3.64, 1.61, 23.75], [2.3, 3.95, 23.75], [-3.11, 8.63, 23.75], [-1.76, 6.29, 23.8], [0.94, 6.29, 23.75], [-0.4, 8.64, 23.75], [2.3, 8.63, 23.75], [3.65, 6.29, 23.8], [6.34, 6.29, 23.75], [5.0, 8.64, 23.75], [2.81, 1.52, 13.64], [-2.69, 4.62, 13.53], [0.04, 3.08, 13.7], [-1.77, 3.07, 14.23], [0.95, 1.51, 14.22], [3.67, -0.04, 14.29], [3.65, -0.01, 16.18], [-1.79, 3.1, 16.16], [0.94, 1.55, 16.17], [-0.86, 1.56, 16.79], [1.84, 0.0, 16.81], [1.83, 3.11, 16.82], [1.83, 3.13, 18.72], [-0.86, 1.58, 18.7], [1.84, 0.02, 18.71], [0.03, 0.01, 19.32], [0.03, 3.16, 19.32], [2.76, 1.58, 19.33], [0.11, 6.23, 13.65], [-5.41, 9.29, 13.67], [-2.72, 7.84, 13.64], [-4.48, 7.78, 14.36], [-1.76, 6.22, 14.16], [0.92, 4.64, 14.35], [0.93, 4.67, 16.22], [-4.47, 7.8, 16.22], [-1.78, 6.24, 16.14], [-3.56, 6.24, 16.8], [-0.89, 4.68, 16.78], [-0.88, 7.78, 16.82], [-0.87, 7.81, 18.71], [-3.56, 6.26, 18.71], [-0.88, 4.7, 18.7], [-2.68, 4.69, 19.33], [-2.68, 7.84, 19.33], [0.05, 6.26, 19.33], [5.39, 6.12, 13.71], [0.0, 9.28, 13.67], [2.7, 7.8, 13.64], [0.94, 7.78, 14.38], [3.59, 6.2, 14.29], [6.34, 4.65, 14.37], [6.34, 4.67, 16.23], [0.94, 7.8, 16.23], [3.62, 6.23, 16.2], [1.83, 6.24, 16.84], [4.53, 4.68, 16.84], [4.54, 7.79, 16.8], [4.54, 7.82, 18.71], [1.84, 6.26, 18.72], [4.54, 4.7, 18.72], [2.73, 4.69, 19.34], [2.74, 7.84, 19.32], [5.46, 6.26, 19.33], [0.95, 0.05, 0.77], [-0.42, 2.41, 0.77], [2.31, 2.41, 0.77], [3.65, 0.06, 0.77], [-0.41, 3.98, 2.91], [0.95, 1.65, 2.92], [3.65, 1.64, 2.9], [2.3, 3.99, 2.9], [-0.4, 2.45, 5.07], [0.95, 0.1, 5.06], [3.66, 0.11, 5.06], [2.3, 2.44, 5.06], [0.95, 1.69, 7.21], [-0.4, 4.02, 7.21], [2.32, 4.01, 7.18], [3.66, 1.69, 7.21], [-0.44, 2.47, 9.32], [0.94, 0.17, 9.32], [3.69, 0.15, 9.32], [2.27, 2.48, 9.33], [1.0, 1.67, 11.62], [2.45, 4.1, 11.34], [3.62, 1.75, 11.36], [-1.76, 4.73, 0.77], [-3.12, 7.09, 0.77], [-0.4, 7.1, 0.77], [0.94, 4.75, 0.78], [-3.1, 8.67, 2.91], [-1.75, 6.32, 2.92], [0.95, 6.33, 2.9], [-0.4, 8.67, 2.9], [-3.1, 7.13, 5.06], [-1.75, 4.78, 5.07], [0.95, 4.79, 5.07], [-0.4, 7.13, 5.06], [-1.75, 6.36, 7.21], [-3.09, 8.71, 7.2], [-0.4, 8.7, 7.21], [0.96, 6.39, 7.18], [-3.06, 7.15, 9.34], [-1.77, 4.8, 9.28], [1.0, 4.86, 9.24], [-0.41, 7.13, 9.32], [-1.78, 6.42, 11.66], [-3.06, 8.73, 11.37], [-0.35, 8.72, 11.36], [0.99, 6.5, 11.36], [3.65, 4.74, 0.78], [2.29, 7.09, 0.78], [5.01, 7.1, 0.77], [6.35, 4.75, 0.77], [2.3, 8.67, 2.91], [3.66, 6.33, 2.91], [6.36, 6.33, 2.91], [5.01, 8.67, 2.91], [2.3, 7.14, 5.05], [3.66, 4.78, 5.05], [6.36, 4.79, 5.06], [5.02, 7.13, 5.06], [3.66, 6.37, 7.16], [2.31, 8.73, 7.2], [5.01, 8.7, 7.21], [6.36, 6.38, 7.21], [2.35, 7.2, 9.28], [3.69, 4.84, 9.27], [6.38, 4.85, 9.31], [5.07, 7.2, 9.36], [3.62, 6.4, 11.37], [2.32, 8.73, 11.36], [5.91, 7.29, 11.82], [-0.23, 4.18, 11.51]]}, "run_times": ["search for forms and paths on the learned potential PET-OMAD, 7 runs (155 to 156 atoms): 2 to 171 s each on 8 vCPUs (AMD EPYC, Intel Xeon).", "search for forms and paths on the learned potential PET-OMAD, 2 runs (155 to 157 atoms): 675 to 4,797 s each on 16 vCPUs (AMD EPYC).", "force constants on the learned potential PET-OMAD, from which DFT's optimiser starts, 8 runs (155 to 156 atoms): 23 to 131 s each on 8 vCPUs (AMD EPYC, Intel Xeon).", "r²SCAN relaxations of forms, paths and saddles in the DFT code, 10 runs (155 to 156 atoms): 12 to 107 s each on one H100.", "r²SCAN single point, with a search for lower electronic states, in the DFT code, 10 runs (155 to 156 atoms): 45 to 59 s each on one H100.", "PBEsol stresses of the perfect crystal, for its lattice, in the DFT code (2 atoms): 13 s on 16 vCPUs (AMD EPYC).", "PBEsol single point, with a search for lower electronic states, in the DFT code, 5 runs (155 to 156 atoms): 23 to 39 s each on one H100.", "RPBE stresses of the perfect crystal, for its lattice, in the DFT code (2 atoms): 13 s on 16 vCPUs (AMD EPYC).", "RPBE single point, with a search for lower electronic states, in the DFT code, 5 runs (155 to 156 atoms): 24 to 36 s each on one H100.", "r²SCAN single point, with a search for lower electronic states, in the DFT code (156 atoms): 41 s on one H200.", "PBEsol single point, with a search for lower electronic states, in the DFT code (156 atoms): 254 s on 16 vCPUs (AMD EPYC).", "RPBE single point, with a search for lower electronic states, in the DFT code (156 atoms): 266 s on 16 vCPUs (AMD EPYC).", "search for forms and paths on the learned potential PET-MAD, 7 runs (95 to 97 atoms): 2 to 2,377 s each on 8 vCPUs (AMD EPYC, Intel Xeon).", "r²SCAN relaxations of forms, paths and saddles in the DFT code, 7 runs (95 to 96 atoms): 186 to 672 s each on 8 vCPUs (AMD EPYC 9755).", "r²SCAN single point, with a search for lower electronic states, in the DFT code, 8 runs (95 to 96 atoms): 676 to 1,544 s each on 8 vCPUs (AMD EPYC, AMD EPYC 9755, Intel Xeon).", "PBEsol single point, with a search for lower electronic states, in the DFT code, 5 runs (95 to 96 atoms): 264 to 678 s each on 8 vCPUs (AMD EPYC, AMD EPYC 9755).", "RPBE single point, with a search for lower electronic states, in the DFT code, 5 runs (95 to 96 atoms): 291 to 624 s each on 8 vCPUs (AMD EPYC, AMD EPYC 9755)."]}